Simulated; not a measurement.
{"formula": "Ta3Mo2Pt", "space_group": "P4/mmm", "property": "electric field gradients and quadrupole couplings", "method": {"name": "r²SCAN", "program": "dft", "known_error": "These runs use's own PAW data, which differ from the ground state's."}, "notes": ["The gradients are for atoms at rest. Vzz is the tensor's principal value of largest size. A coupling is the size of eQVzz/h, for the isotope's tabulated quadrupole moment Q (Stone, IAEA, INDC(NDS)-0833, 2021). A site's number counts its element's sites in the structure's order.", "Spin–orbit coupling is left out, which can move the gradients at and beside Ta and Pt. In our tests it moved some heavy elements' by next to nothing, and Bi's in Bi₂Se₃ by over half.", "We haven't compared a gradient at Pt with measurement, so the known error doesn't cover it."], "caution": "Some of these results are doubtful; see the notes after them.", "structure": {"cell": {"a": 3.251, "c": 9.472}, "sites": [["Ta", "1a", 0, 0, 0], ["Ta", "2g", 0, 0, 0.3271], ["Mo", "2h", 0.5, 0.5, 0.1713], ["Pt", "1d", 0.5, 0.5, 0.5]], "relaxed_in": "r²SCAN", "starting_structure": "a calculated one from the Alexandria database"}, "values": {"sites": {"Ta1": {"Vzz_1e21_V_per_m2": -4.92, "asymmetry": 0.0, "isotope": "181Ta", "quadrupole_coupling_size_MHz": 377, "highest_NQR_line_MHz": 80.8}, "Ta2": {"Vzz_1e21_V_per_m2": 9.46, "asymmetry": 0.0, "isotope": "181Ta", "quadrupole_coupling_size_MHz": 725, "highest_NQR_line_MHz": 155}, "Mo": {"Vzz_1e21_V_per_m2": 3.02, "asymmetry": 0.0, "isotope": "95Mo", "quadrupole_coupling_size_MHz": 1.61, "highest_NQR_line_MHz": 0.482}, "Pt": {"Vzz_1e21_V_per_m2": -20.9, "asymmetry": 0.0, "Vzz_axis": "along c (towards a neighbouring Mo)"}}}, "ground_state": {"method": "r²SCAN", "program": "dft", "energy_above_hull_meV_per_atom": 45, "magnetic_order": "none"}, "notes_on_the_results": {"notes": ["By Löwdin's projections in the DFT code, Pt's d orbitals hold 8.85 electrons, and dxy + dx²−y² − (dxz + dyz)/2 − dz² is +0.09, with z along the axis of Vzz. These counts move charge from anions to cations, so they compare only between sites with like neighbours, and to about 0.03 electron. A positive imbalance makes Vzz more positive, but uneven p orbitals, which aren't counted, often outweigh it.", "The gradient at Pt is what is left of large parts that cancel.", "At Ta1, Ta2 and Mo, a coarser mesh of k-points may change the gradient by up to a quarter, or by 0.04 × 10²¹ V/m² where it is small."]}, "run_times": {"this_property": ["r²SCAN single point with electric field gradients (6 atoms, 3,888 k-points): 2.1 min on 4 vCPUs (Intel Xeon).", "r²SCAN single point with electric field gradients on a coarser k-mesh as a check (6 atoms, 1,960 k-points): 42 s on 4 vCPUs (Intel Xeon).", "r²SCAN single point (6 atoms, 864 k-points): 32 s on 4 vCPUs (Intel Xeon).", "Together these used 14 vCPU-minutes."]}}